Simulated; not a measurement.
{"formula": "Rb2CaEuBi2", "space_group": "P-4m2", "property": "orbital make-up of the electronic states", "method": {"name": "r²SCAN+rVV10, with Löwdin's projections of the states", "program": "our DFT code", "known_error": "In our tests on 61 crystals, our DFT code and VASP agreed within 0.05 eV on a centre and 1 point on a share nine times in ten, but another choice of orbitals often changes a share by 10 to 60% of itself, and typically moves a centre by 0.1 eV, or by 0.3 for an early metal's d and 0.7 for a metal's p."}, "notes": ["Our DFT code projects the states on free atoms' orbitals, made orthogonal by Löwdin's method, and our own script averages over energy, so counts and shares are approximate.", "A shell's centre is the mean energy of the middle 80% of its filled states, over all its element's atoms, and its marks are the means around their 10% and 90% points. Its count includes its share of the bonds, so a formally empty shell has one too.", "Energies are from the valence-band top, and states are counted down to −12 eV, or −17 for Rb 4p, Eu 5d, Bi 6s and Bi 6p. A shell may have gaps between its marks, so its centre is a mean and needn't be a level. Weight in a distant band can pull a mark far out, and the centre too.", "The shares of the highest filled and the lowest empty state are means over any states that are degenerate with them. Those within 0.3 eV can differ, since a flatter band nearby can outweigh that state.", "The empty d shell of Ca is projected on for the shares, and not for the counts.", "The d shells of Ca and Eu are wide enough to take in part of the neighbours' states, so their weight in the filled states can be too high.", "These states are calculated without spin–orbit coupling, which would split Bi 6p, Eu 4f and Rb 4p, and could mix or swap the make-up of the band edges.", "The remaining notes are on the crystal's structure and ground state.", "r²SCAN can make the volume of a compound of divalent Eu 5% too small.", "r²SCAN puts europium's filled 4f states too high, so the real gap may be much wider than r²SCAN's.", "The ground state's two gaps alone don't show whether spin–orbit coupling has inverted the bands.", "With spin–orbit coupling a gap in r²SCAN+rVV10 is usually too narrow, unless the bands are inverted, so it needn't be nearer the real one than the gap without.", "r²SCAN+rVV10 can choose the wrong magnetic order, or give one to a crystal that really has none."], "caution": "Some of these results are doubtful; see the notes after them.", "values": {"filled_shells": {"Rb 4p": {"electrons_per_atom": 6.0, "centre_eV": -12.91, "lower_mark_eV": -13.0, "upper_mark_eV": -12.8}, "Eu 5d": {"electrons_per_atom": 1.5, "centre_eV": null, "lower_mark_eV": null, "upper_mark_eV": -1.3}, "Eu 4f": {"electrons_per_atom": 7.0, "centre_eV": -0.02, "lower_mark_eV": -0.1, "upper_mark_eV": 0.0}, "Bi 6s": {"electrons_per_atom": 1.7, "centre_eV": -10.32, "lower_mark_eV": -10.5, "upper_mark_eV": -10.3}, "Bi 6p": {"electrons_per_atom": 4.4, "centre_eV": -1.73, "lower_mark_eV": -2.6, "upper_mark_eV": -1.3}}, "shares_within_0.3_eV_of_the_valence_band_top_percent": {"Eu 4f": 98, "Bi 6p": 1, "the rest": 1}, "shares_within_0.3_eV_of_the_conduction_band_bottom_percent": {"Bi 6s": 19, "Eu 4f": 17, "Bi 6p": 4, "Eu 5d": 3, "Ca 3d": 2, "the rest": 56}, "shares_of_the_highest_filled_state_percent": {"Eu 4f": 98, "Bi 6p": 1, "the rest": 1}, "shares_of_the_lowest_empty_state_percent": {"Eu 4f": 37, "Bi 6s": 17, "the rest": 46}}, "structure": {"cell": {"a": 5.496, "c": 8.646}, "sites": [["Rb", "2g", 0, 0.5, 0.3653], ["Ca", "1a", 0, 0, 0], ["Eu", "1b", 0.5, 0.5, 0], ["Bi", "2g", 0, 0.5, 0.796]], "relaxed_in": "r²SCAN+rVV10", "starting_structure": "a calculated one from the Open Quantum Materials Database"}, "ground_state": {"method": "r²SCAN+rVV10", "program": "our DFT code", "energy_above_hull_meV_per_atom": 9, "magnetic_order": "antiferromagnetic"}, "notes_on_the_results": {"notes": ["Part of Eu 5d lies far down, among the s bands, which pull its lower mark down to −10.0 eV, and can pull its centre too, which comes out at −2.61 eV, so neither is given as a value.", "The highest energy at which Rb 4p holds most of the states is −12.81 eV, and the next band begins 2.20 eV above that.", "The rest of the states lies in shells that aren't named, such as most elements' outer s, or in no orbital, as between the atoms. At the conduction-band bottom it is so large that the named shells are a poor description. Most metals' empty p shells aren't projected on, so their neighbours' counts and shares take in part of that weight."]}, "run_times": {"this_property": ["Our DFT code, r²SCAN+rVV10 single point with density of states, 2 runs (12 atoms, 4×4×4 k-mesh, 8×8×8 k-mesh for the density of states, spin-polarised): 1.7 to 2.0 min each on 16 vCPUs (Intel Xeon).", "Of these, the runs added for the analysis of the shells (methods run: r²SCAN+rVV10) used 32 vCPU-minutes.", "Of these, the runs added for the analysis of the band edges (methods run: r²SCAN+rVV10) used 27 vCPU-minutes.", "A calculation may also rest on runs that weren't added for it."]}}